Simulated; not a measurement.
{"reaction": "Sn(OAc)2 → Sn(OAc) + OAc", "what": "Loss of OAc from bis(acetato)tin as a radical, in the gas", "ligands": {"OAc": "acetato"}, "about": "Each species is calculated as one uncharged molecule in vacuum, in its lowest form found, whatever its form in a real solid, liquid or vapour. Molecules are chosen to fill series, and some have never been made.", "series": ["Loss of OAc from M(OAc)2 as a radical, in the gas", "Loss of X from SnX2 as a radical, in the gas"], "method": {"program": "The DFT code, in Gaussian basis sets, with all electrons and scalar relativity (X2C).", "structures": "Shapes, conformers and spins were searched with the learned potential OrbMol-v2. The lowest few of each spin were then relaxed in PBE0-D3(BJ), which also gave the harmonic vibrations. That used x2c-TZVPPall on C and H, and the energies' basis on other atoms.", "energies": "Single points on those structures, each with a search for lower electronic states, in x2c-TZVPPall (quadruple zeta from K on) with added diffuse functions, and with no counterpoise correction. Open shells are unrestricted, and so is a singlet where that lowers it. Each species has the spin that is lowest in ωB97M-V, which is the main method. ωB97M(2) is a double hybrid.", "CCSD(T)": "On restricted Hartree–Fock orbitals, in x2c-TZVPPall, plus MP2's change on going to x2c-QZVPPall with added diffuse functions. Hf to Hg instead have cc-pwCVTZ-PP and cc-pwCVQZ-PP, with core potentials. The valence is correlated, with any shells just under it, and the rest is frozen. It isn't extrapolated to a complete basis. Where CCSD(T)'s reference wasn't Hartree–Fock's lowest determinant, both runs of MP2 kept that reference, by maximum overlap. ", "thermal_terms": "An ideal gas at 1 bar, of rigid rotors with PBE0-D3(BJ)'s unscaled harmonic vibrations. The entropy of modes under about 100 cm⁻¹ is damped by Grimme's formula. Only one conformer counts, so entropies and free energies of floppy molecules are rough. All the methods share these terms, and the spin–orbit shift.", "charges_and_bond_orders": "Intrinsic charges and spin populations come from the DFT code's own form of intrinsic atomic orbitals, and bond orders are Wiberg–Mayer indices in similar orbitals.", "spin_orbit_coupling": "Its shift is that of self-consistent two-component PBE0, in a triple-zeta basis with spin–orbit core potentials on heavy atoms. A light degenerate radical has its first-order lowering instead, and a free F, Cl or Br atom has its hydride's shift plus that lowering (an atom's from the DFT code's built-in PBE atom)."}, "check_against_measurements": "This reaction counts as unchecked, as the check had too few cases like it. On 36 measured main-group bond enthalpies (nearly all to H, halogens or alkyls, and none of them to Ga or In), ωB97M-V is off by a mean of 10 kJ/mol (3.1%), and passes the marks that were set beforehand.", "check_of_the_search": "Of 139 random reactions that were searched again, with 2.5 times the effort and other random starts, 0 of 263 species and 2 of 32 saddles came out over 4 kJ/mol lower. The largest fall in a barrier was 41 kJ/mol (13%). The reaction enthalpies moved by a mean of 0.1 kJ/mol (0.04%). That leaves out 1 whose repeat hadn't ended.", "doubts": ["Some of these results are doubtful; see the notes after them."], "products_less_reactants": {"enthalpy_at_298_K_kJ_per_mol": {"ωB97M-V": 414.1, "PBE0-D3(BJ)": 386.6, "r²SCAN-D4": 378.3, "ωB97M(2)": 413.5, "CCSD(T)": 411.3}, "agreement": "The 5 values agree on its sign. They span 36 kJ/mol, or 9% of ωB97M-V's.", "its_parts_kJ_per_mol": {"ωB97M-V electronic energy": 426.8, "spin–orbit shift": -2.3, "PBE0-D3(BJ) zero-point energy": -10.6, "heating to 298 K": 0.2}, "PBE0-D3(BJ)_entropy_at_298_K_J_per_mol_K": 177, "ωB97M-V_Gibbs_energy_at_1_bar_kJ_per_mol": {"298 K": 361, "500 K": 324, "700 K": 287}, "D3(BJ)_dispersion's_part_of_PBE0's_value_kJ_per_mol": 7.6}, "the_broken_bond_in_PBE0-D3(BJ)": {"ligand": "OAc", "binds": "by 2 of its 2 possible donor atoms", "distances_Å": {"Sn–O": [2.182, 2.318]}, "sum_of_those_bonds'_orders": 0.77, "ligand's_intrinsic_charge_e": -0.5, "ligand's_Bader_charge_e": -0.7, "electronic_energy_to_part_the_unrelaxed_fragments_kJ_per_mol": 413, "their_relaxation_afterwards_kJ_per_mol": {"the rest": -3, "the ligand": -12}}, "ceilings_on_the_rate": {"method": "A rough ceiling, as no path was searched: the equilibrium constant, times the rate at which the two products would rejoin if every collision of hard spheres 5 Å across did so, and at most kT/h. A barrier to rejoining, a change of spin or the need to line up makes the real rate lower, perhaps by powers of ten. It's the forward rate alone, in the high-pressure limit, so a small molecule at a reactor's pressure can be far slower, and a surface far faster. The rates aren't checked against measurements, and an error of 10 kJ/mol changes one 8-fold at 300 °C. The methods share their entropies, whose error can be tenfold too, and isn't in the spread.", "200 °C": {"log10_of_the_rate_per_s": {"ωB97M-V": -26.6, "PBE0-D3(BJ)": -23.5, "r²SCAN-D4": -22.6, "ωB97M(2)": -26.5, "CCSD(T)": -26.3}, "spread_across_methods_in_powers_of_ten": 3.9, "in_ωB97M-V": {"set_by": "the products' parting", "ΔH_kJ_per_mol": 412, "log10_of_the_prefactor_of_exp(−ΔH/RT)_per_s": 18.9}}, "300 °C": {"log10_of_the_rate_per_s": {"ωB97M-V": -18.6, "PBE0-D3(BJ)": -16.1, "r²SCAN-D4": -15.3, "ωB97M(2)": -18.6, "CCSD(T)": -18.4}, "spread_across_methods_in_powers_of_ten": 3.3, "in_ωB97M-V": {"set_by": "the products' parting", "ΔH_kJ_per_mol": 411, "log10_of_the_prefactor_of_exp(−ΔH/RT)_per_s": 18.9}}, "400 °C": {"log10_of_the_rate_per_s": {"ωB97M-V": -13.0, "PBE0-D3(BJ)": -10.9, "r²SCAN-D4": -10.2, "ωB97M(2)": -13.0, "CCSD(T)": -12.8}, "spread_across_methods_in_powers_of_ten": 2.8, "in_ωB97M-V": {"set_by": "the products' parting", "ΔH_kJ_per_mol": 410, "log10_of_the_prefactor_of_exp(−ΔH/RT)_per_s": 18.8}}}, "species": [{"species": "Sn(OAc)2", "name": "bis(acetato)tin", "formula": "C4H6O4Sn", "spin": "singlet", "spins_tried": ["singlet", "triplet"], "starts_relaxed": {"by the learned potential": 38, "by DFT, until clearly higher": 4}, "in_PBE0-D3(BJ)": {"bonds_to_the_centre": [{"ligand": "OAc", "count": 2, "binds": "by 2 of its 2 possible donor atoms", "distances_Å": {"Sn–O": [2.18, 2.319]}, "sum_of_those_bonds'_orders": 0.77, "ligand's_intrinsic_charge_e": -0.5}], "angles_degrees": {"O–Sn–O": [58, 83, 92, 124]}, "centre's_charge_e": {"intrinsic": 1.0, "Bader": 1.4}, "dipole_moment_D": 0.91, "highest_filled_level_eV": -7.22, "orbital_gap_eV": 6.21, "zero_point_energy_kJ_per_mol": 269.1, "entropy_at_298_K_J_per_mol_K": 444, "strongest_harmonic_infrared_bands_[cm⁻¹,km/mol]": [[708, 178], [1451, 101], [1464, 107], [1502, 520], [1614, 266]], "atoms_Å": "Sn 0.000 0.000 0.000; O -0.572 0.002 2.247; C 0.632 -0.213 2.519; C 1.099 -0.362 3.929; O 1.484 -0.288 1.571; H 1.578 0.573 4.228; H 0.260 -0.557 4.592; H 1.845 -1.152 3.997; O 0.005 2.164 0.277; C 1.057 2.344 -0.424; C 1.574 3.730 -0.621; O 1.644 1.352 -0.916; H 0.749 4.437 -0.691; H 2.171 3.997 0.253; H 2.209 3.778 -1.502"}}, {"species": "Sn(OAc)", "name": "(acetato)tin", "formula": "C2H3O2Sn", "spin": "doublet", "⟨S²⟩_in_ωB97M-V": 0.754, "spins_tried": ["doublet", "quartet"], "starts_relaxed": {"by the learned potential": 50, "by DFT, until clearly higher": 6}, "in_PBE0-D3(BJ)": {"bonds_to_the_centre": [{"ligand": "OAc", "count": 1, "binds": "by 2 of its 2 possible donor atoms", "distances_Å": {"Sn–O": [2.224, 2.224]}, "sum_of_those_bonds'_orders": 0.86, "ligand's_intrinsic_charge_e": -0.48}], "angles_degrees": {"O–Sn–O": [59]}, "centre's_charge_e": {"intrinsic": 0.48, "Bader": 0.72}, "centre's_intrinsic_spin_population": 0.98, "dipole_moment_D": 0.8, "highest_filled_level_eV": -4.65, "orbital_gap_eV": 2.83, "zero_point_energy_kJ_per_mol": 133.5, "entropy_at_298_K_J_per_mol_K": 336, "strongest_harmonic_infrared_bands_[cm⁻¹,km/mol]": [[294, 44], [702, 58], [1448, 48], [1511, 197], [1570, 119]], "atoms_Å": "Sn 0.000 0.000 0.000; O 2.131 0.341 -0.538; C 2.521 -0.305 0.480; C 3.974 -0.441 0.781; O 1.652 -0.808 1.252; H 4.163 -1.362 1.328; H 4.558 -0.403 -0.136; H 4.274 0.399 1.413"}}, {"species": "OAc", "name": "the neutral radical of the acetato ligand", "formula": "C2H3O2", "smiles": "CC([O])=O", "spin": "doublet", "⟨S²⟩_in_ωB97M-V": 0.757}], "notes_on_the_results": {"doubts": ["The DFT code warned of OAc in CCSD(T) (other roots, reference not lowest), so that method's value is less sure."]}, "run_times": ["search over shapes, conformers and spins, with the learned potential OrbMol-v2, 3 runs (7 to 15 atoms): 19 to 153 s each on 4 vCPUs (AMD EPYC).", "PBE0-D3(BJ) relaxations and vibrations, in the DFT code (15 atoms): 405 s on 8 vCPUs (AMD EPYC).", "single points in four functionals, with PBE0's charges and bond orders, in the DFT code (15 atoms): 124 s on 8 vCPUs (AMD EPYC).", "PBE0-D3(BJ) relaxations and vibrations, in the DFT code, 2 runs (7 to 8 atoms): 73 to 748 s each on 4 vCPUs (AMD EPYC).", "single points in four functionals, with PBE0's charges and bond orders, in the DFT code, 2 runs (7 to 8 atoms): 21 to 114 s each on 4 vCPUs (AMD EPYC).", "PBE0 single points without and with spin–orbit coupling, in the DFT code, 3 runs (7 to 15 atoms): 17 to 44 s each on 4 vCPUs (AMD EPYC).", "CCSD(T) in a triple-zeta basis, and MP2 in a quadruple-zeta one, in the DFT code (15 atoms): 333 s on 16 vCPUs (AMD EPYC).", "CCSD(T) in a triple-zeta basis, and MP2 in a quadruple-zeta one, in the DFT code, 3 runs (7 to 8 atoms): 58 to 283 s each on 8 vCPUs (AMD EPYC, Intel Xeon).", "PBE0-D3(BJ) single points of the two unrelaxed fragments, in the DFT code (8 atoms): 15 s on 4 vCPUs (AMD EPYC)."]}